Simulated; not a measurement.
{"formula": "LiCuPu2O2Se2", "space_group": "P-4m2", "property": "band gap", "method": {"name": "HSE06, without phonons or spin–orbit coupling", "program": "dft", "known_error": "We have no test on such magnets, and in our tests on four magnetic dioxides of actinides HSE06 missed the measured gap by 0.3 eV on average."}, "notes": ["Spin–orbit coupling, which is left out, splits a partly filled f shell, and may change this gap markedly.", "The remaining notes are on the crystal's structure and ground state.", "A partly filled 5f shell has several states in r²SCAN, and a calculation can end in one that is up to 0.1 eV per atom above the lowest, with another gap and another ranking of the magnetic orders.", "r²SCAN puts the filled 5f levels of plutonium too high and the empty ones too low, so the real gap may be much wider than r²SCAN's.", "r²SCAN can choose the wrong magnetic order, or give one to a crystal that really has none."], "caution": "The crystal's structure or ground state is in some doubt; see the notes after the results.", "values": {"band_gap_eV": 1.94, "gap_type": null, "least_direct_gap_eV": null, "band_gap_with_spin_orbit_eV": null}, "structure": {"cell": {"a": 3.967, "c": 8.818}, "sites": [["Li", "1a", 0, 0, 0], ["Cu", "1b", 0.5, 0.5, 0], ["Pu", "2g", 0, 0.5, 0.3612], ["O", "1c", 0.5, 0.5, 0.5], ["O", "1d", 0, 0, 0.5], ["Se", "2g", 0, 0.5, 0.8282]], "relaxed_in": "r²SCAN", "starting_structure": "a calculated one from the Open Quantum Materials Database"}, "ground_state": {"method": "r²SCAN", "program": "dft", "energy_above_hull_meV_per_atom": 10, "band_gap_eV": 0.16, "band_gap_with_spin_orbit_eV": 0.12, "magnetic_order": "ferromagnetic", "kind_of_order_is_decided_in_this_method": false}, "notes_on_the_results": {"notes": ["Whether the gap is direct is left open, since the calculated cell, of 32 atoms, is nearly 4 copies of a smaller one, whose bands it folds together.", "HSE06 with spin–orbit coupling isn't set up here for magnets. The change that the coupling makes in r²SCAN would leave a gap of 1.91 eV, but what it does to this partly filled shell there needn't hold in HSE06.", "The remaining notes are on the crystal's structure and ground state.", "The ground state's moments on plutonium are the spins alone, without the orbital moments that spin–orbit coupling brings. The real moments on plutonium, and their order, may be quite different, or they may vanish.", "The magnetic order is undecided, since an order that lay near or below parallel spins in rougher runs has no final run on this structure.", "A distortion to a lower symmetry shifts atoms by up to 0.01 Å, which is averaged out in the structure that is given.", "The ground state's band edges weren't searched for again with spin–orbit coupling, so its gap with that may be too wide."]}, "run_times": {"this_property": ["HSE06 single point with band energies, 2 runs (32 atoms, 3×3×3 k-mesh, bands at 8 k-points, spin-polarised): 50 to 74 min each on 32 vCPUs (Intel Xeon).", "PBEsol+U single point, 2 runs (32 atoms, 4 k-points, spin-polarised): 2.0 to 12 min each on 4 vCPUs (Intel Xeon).", "PBEsol+U search for the lowest filling of the orbitals (32 atoms, 4 k-points, spin-polarised, light settings): 19 min on 4 vCPUs (Intel Xeon).", "Together these used 68 vCPU-hours."]}}